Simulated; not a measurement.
{"formula": "FeAlCrO4", "space_group": "C2/c", "property": "refractive index and optical absorption", "method": {"name": "r²SCAN+U by independent particles, moved to HSE06's gap, without excitons, local fields, phonons or spin–orbit coupling", "program": "dft", "known_error": "We have no test on magnets, and in our tests on 54 other crystals with direct gaps over 1.2 eV, it missed the refractive index measured below the gap by 3% on average."}, "notes": ["In a magnet one shift for all transitions is crude, and those within an ion's own shell, which colour many such crystals, are missing.", "The onsets share the error of HSE06's gap. In our tests on 44 magnetic insulators of 3d metals, HSE06 missed the measured gap, mostly an edge of absorption, by 0.7 eV on average, and was usually too wide.", "Coordinates of k are in the reciprocal axes of the conventional cell.", "The remaining notes are on the crystal's structure and ground state.", "In our tests on oxides, the gap in r²SCAN with a U missed measured ones by 0.5 eV on average, and was about as often too wide as too narrow.", "r²SCAN+U can choose the wrong magnetic order, or give one to a crystal that really has none.", "With a U, an order of the d orbitals can distort a crystal far more than it really does."], "structure": {"cell": {"a": 8.212, "b": 8.219, "c": 5.785, "beta": 133.56}, "sites": [["Fe", "4e", 0, 0.3827, 0.25], ["Al", "4a", 0, 0, 0], ["Cr", "4c", 0.25, 0.25, 0], ["O", "8f", 0.004, 0.2309, 0.5265], ["O", "8f", 0.2136, 0.008, 0.9598]], "relaxed_in": "r²SCAN+U (U = 2.5 eV on Fe and 1 eV on Cr)", "starting_structure": "a calculated one from the Materials Project"}, "values": {"refractive_index_at_long_wavelengths": 1.99, "electronic_permittivity": 3.97, "refractive_index_at_589_nm": 2.05, "refractive_index_at_589_nm_by_polarisation": {"at 27° from c": 2.01, "along b": 2.05, "at 17° from a": 2.09}, "birefringence_at_long_wavelengths": 0.057, "birefringence_at_589_nm": 0.072, "abbe_number": 20, "onset_of_direct_absorption_at_1_per_μm_eV": 3.07, "onset_above_band_gap_eV": 0.23, "onset_of_direct_absorption_at_10_per_μm_eV": 5.44, "direct_absorption_at_589_nm_per_μm": 0, "efficiency_of_an_ideal_solar_cell_0.5_μm_thick_by_direct_absorption_percent": 3.7}, "ground_state": {"method": "r²SCAN+U", "program": "dft", "energy_above_hull_meV_per_atom": 0, "magnetic_order": "ferrimagnetic"}, "notes_on_the_results": {"notes": ["Every transition is moved up by 0.77 eV, which makes the least direct gap 2.93 eV, as in HSE06. The band gap in HSE06 is 2.84 eV, and without phonons nothing is absorbed between the two.", "The transition across r²SCAN+U's least direct gap, at the zone-boundary point k = (0, 1, 0), is forbidden or nearly so: its Kane energy 2|p|²/m is under 0.01 eV. The first transition at that point whose mean Kane energy is 1 eV or more lies 2.65 eV higher.", "Some polarisation reaches 1 per μm at 3.06 eV, and at 3.35 eV all of them do, a spread of 0.29 eV. The first polarisation lies along b and the last nearly perpendicular to the ab plane, 90° apart.", "Up to 10 eV, the mean ε₂, smoothed, has peaks of 0.73 at 3.3 eV and 4.6 at 6.8 eV.", "Sunlight (AM1.5G) offers 2.8 mA/cm² above the band gap of 2.84 eV, of which a film 500 nm thick on a mirror, with no reflection at its front, absorbs 1.6 by direct transitions. With only the radiative loss of a perfect absorber with that gap, a film's efficiency would be 3.7%.", "The remaining notes are on the crystal's structure and ground state.", "The crystal's relaxation began in space group Imma with 14 atoms in the primitive cell, and didn't keep that symmetry."]}, "run_times": {"this_property": ["HSE06 single point with band energies (14 atoms, 48 k-points, bands at 6 k-points, spin-polarised): 60 s on 16 vCPUs (AMD EPYC).", "r²SCAN+U single point with independent-particle optics, 2 runs (14 atoms, 300 k-points, spin-polarised): 48 s (1 k-point for the optics, 39 empty bands) and 7.9 min (55 empty bands) on 16 vCPUs (AMD EPYC).", "Together these used 2.6 vCPU-hours."]}}